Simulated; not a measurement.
{"formula": "Ga2SeS2", "space_group": "Cc", "property": "spin–orbit splittings at the band edges", "method": {"name": "r²SCAN with spin–orbit coupling", "program": "dft", "known_error": "In our tests on 11 semiconductors with no atom heavier than tellurium, r²SCAN's split-off energies were typically 5% under the measured ones (in Carrier and Wei, arXiv:cond-mat/0403409), while its gaps are usually too narrow, and its spin splittings have had only one test against measurement (Sakano et al., arXiv:1205.3005)."}, "notes": ["The bands, and so the gap, were made self-consistent with spin–orbit coupling, with no atom moved.", "Coordinates of k are in the reciprocal axes of the conventional cell.", "The remaining notes are on the crystal's structure and ground state.", "The gap in r²SCAN is typically 20 to 30% too narrow, by our tests."], "values": {"r²SCAN_gap_without_the_coupling_eV": 2.22, "r²SCAN_gap_with_the_coupling_eV": 2.21, "valence_top_at": "near k = (0, 0.08, 0)", "conduction_bottom_at": "Γ", "valence_spin_splitting_meV": 6, "valence_spin_splitting_coefficient_α_eV_Å": 0.15, "conduction_spin_splitting_meV": 0, "conduction_spin_splitting_coefficient_α_eV_Å": 0.13}, "structure": {"cell": {"a": 11.375, "b": 6.634, "c": 7.21, "beta": 121.1}, "sites": [["Ga", "4a", 0, 0.0601, 0], ["Ga", "4a", 0.1631, 0.3959, 0.4982], ["Se", "4a", 0.0225, 0.4151, 0.106], ["S", "4a", 0.2011, 0.0909, 0.6407], ["S", "4a", 0.3643, 0.4217, 0.123]], "relaxed_in": "r²SCAN", "starting_structure": "a calculated one from the Open Quantum Materials Database"}, "ground_state": {"method": "r²SCAN", "program": "dft", "energy_above_hull_meV_per_atom": 2, "magnetic_order": "none"}, "notes_on_the_results": {"notes": ["Without the coupling, neither edge is a threefold level that lies clear of the other bands, so no split-off energy is given.", "Spins at the valence edge: the band's two branches lie 5.7 meV apart. The edge lies 0.079 Å⁻¹ from Γ, where time reversal makes them meet, and 1.5 meV higher than the band there. Near Γ they part by 2αk, with a linear coefficient α of 0.15 eV Å roughly along [1 0 3] and next to nothing across it. The edge was found in a direction in which α is under 0.05 eV Å. The spins keep mostly to one axis, along [0 1 0]. Their component along it makes up 94% of their squared length, with each direction of k weighted by its splitting squared. Rashba's pattern makes up 70% of the spins' squared length, with the same weights.", "Spins at the conduction edge: the band's two branches lie within 1 meV of each other. Near Γ they part by 2αk, with a linear coefficient α of 0.13 eV Å across [3 0 1] and next to nothing along it. The spins circle round the point at right angles to k, in Rashba's pattern. Their component along any one axis makes up at most 57% of their squared length, with each direction of k weighted by its splitting squared. Rashba's pattern makes up 99% of the spins' squared length, with the same weights."]}, "run_times": {"this_property": ["r²SCAN+SOC single point with band energies (10 atoms, 48 k-points, with a search for the band edges over many further k-points): 42 s on 16 vCPUs (AMD EPYC)."]}}